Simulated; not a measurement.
{"formula": "LiNiPO4", "space_group": "Pnma", "property": "relaxed structure and ground state", "method": {"name": "r²SCAN+rVV10", "program": "dft", "in_general": "The crystal is relaxed with density functional theory in a plane-wave PAW code, using r²SCAN+rVV10, with spin. That is r²SCAN, a meta-GGA functional, with the nonlocal rVV10 term for dispersion forces. DFT starts from a learned potential's guess (PET-MAD or PET-OMat) where that lies near the starting structure, and from the starting structure too where the guess goes far. A few collinear magnetic orders are tried wherever a moment survives, and the relaxation keeps the starting symmetry unless such an order lowers it. All this is at 0 K, for perfectly ordered crystals, without zero-point energy, spin–orbit coupling or a Hubbard U."}, "structure": {"cell": {"a": 9.955, "b": 5.816, "c": 4.655}, "sites": [["Li", "4a", 0, 0, 0], ["Ni", "4c", 0.2259, 0.25, 0.4839], ["P", "4c", 0.4066, 0.25, 0.9176], ["O", "4c", 0.0506, 0.25, 0.7045], ["O", "4c", 0.4027, 0.25, 0.2444], ["O", "8d", 0.1657, 0.5404, 0.2755]], "relaxed_in": "r²SCAN+rVV10", "starting_structure": "a measured one from the Crystallography Open Database", "before_relaxation": {"space_group": "Pnma", "cell": {"a": 10.032, "b": 5.854, "c": 4.677}, "sites": [["Li", "4a", 0, 0, 0], ["Ni", "4c", 0.2244, 0.25, 0.4825], ["P", "4c", 0.4057, 0.25, 0.9167], ["O", "4c", 0.0508, 0.25, 0.6978], ["O", "4c", 0.3992, 0.25, 0.2427], ["O", "8d", 0.1668, 0.5439, 0.2783]]}}, "values": {"volume_Å3_per_atom": 9.63, "density_g_per_cm3": 3.96, "formation_energy_eV_per_atom": -2.209, "cohesive_energy_eV_per_atom": 5.28, "band_gap_eV": 2.96, "least_direct_gap_eV": 3.04, "magnetic_order": "antiferromagnetic", "net_spin_moment_μB_per_formula_unit": 0.0, "largest_atomic_spin_moment_μB": 1.67}, "measured": ["Measured at an unlisted temperature: a = 10.032 Å, b = 5.854 Å and c = 4.677 Å (Abrahams and Easson, Acta Crystallographica C, 1993; COD 2001689). The relaxed volume is 1.9% smaller. In the measured cell, the relaxed fractional coordinates put every atom within 0.04 Å of its measured place."], "notes_on_the_results": {"notes": ["Relaxed LiNiPO₄: space group Pnma, 28 atoms in the primitive cell, 9.63 Å³ per atom, 3.96 g/cm³", "Neighbours: Li has 6 O (2 at 2.06, 2 at 2.10 and 2 at 2.11 Å) [LiO₆ octahedron, angles 73 to 107°]. Ni has 6 O at 2.02 to 2.12 Å [NiO₆ octahedron, angles 70 to 112°]. P has 4 O (1 at 1.52, 1 at 1.54 and 2 at 1.56 Å). O1 has 1 P at 1.54 Å, 1 Ni at 2.02 Å and 2 Li at 2.06 Å. O2 has 1 P at 1.52 Å, 1 Ni at 2.08 Å and 2 Li at 2.11 Å. O3 has 1 P at 1.56 Å, 2 Ni at 2.04 and 2.12 Å and 1 Li at 2.10 Å. The shortest Li–Li distance is 2.91 Å, Li–Ni 3.09 Å and Ni–Ni 3.76 Å.", "Formation energy: −2.209 eV per atom, from bcc Li (space group Im-3m), ferromagnetic fcc Ni (space group Fm-3m), black P (space group Cmce; measured enthalpies usually start from red P or else from white P, which lies higher) and O₂ molecules.", "Magnetism: antiferromagnetic, with no net moment. Spins are opposed in all of the Ni–Ni pairs at 3.76 Å and in none at 4.66 Å. The spins form alternating (010) layers, 2.9 Å apart. The moments within atomic spheres, whose radii are about 0.4 of each atom's shortest bond and so grow with it, are Ni ±1.67, O1 ±0.04, O2 ±0.03 μB.", "This is the lowest state found from 15 collinear starts. On the structure relaxed from parallel spins, rougher runs with fewer k-points give the states these energies in meV per Ni, by the share of Ni–Ni pairs that are opposed: this order (all at 3.75 Å, none at 4.65 Å and none at 5.43 Å), −13.8; half at 3.75 Å, none at 4.65 Å and none at 5.43 Å, −10.7; half at 3.75 Å, all at 4.65 Å and all at 5.43 Å, −10.4; half at 3.75 Å, none at 4.65 Å and half at 5.43 Å, −10.4; parallel, 0. With each relaxed and with the full k-points, this state lies 14.0 meV per Ni below parallel spins. The list leaves out further states, from −10.2 up.", "Band gap (r²SCAN+rVV10): 2.96 eV, indirect, from Γ to the zone-boundary point k = (0, 0.5, 0.5). The least direct gap is 3.04 eV, at the zone-boundary point k = (0, 0.5, 0.5). Here k is in the reciprocal axes of the conventional cell."]}, "run_times": {"this_calculation": ["The learned potential PET-OMat, first guess at the structure, which DFT may not use (28 atoms): 10 s on 4 vCPUs (AMD EPYC).", "r²SCAN+rVV10 single point, 14 runs (spin-polarised): from 4 s (28 atoms, 24 k-points, light settings) to 36 s (28 atoms, 144 k-points) on 16 vCPUs, summing to 2.6 min.", "r²SCAN+rVV10 single point, 8 runs (28 atoms, light settings): from 10 s (24 k-points) to 22 s (24 k-points, spin-polarised) on 4 vCPUs, summing to 2.1 min.", "r²SCAN+rVV10 relaxation, 2 runs (28 atoms, spin-polarised): 10 s (36 k-points, 7 steps) and 25 s (144 k-points, 5 steps) on 16 vCPUs (AMD EPYC).", "r²SCAN+rVV10 single point with band energies, 2 runs (28 atoms, 144 k-points, spin-polarised): 38 s (bands at 19 k-points) and 47 s (bands at 72 k-points) on 16 vCPUs (Intel Xeon).", "Together these used 83 vCPU-minutes."]}}